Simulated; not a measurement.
{"formula": "Ta3GeC2", "space_group": "P6_3/mmc", "property": "electric field gradients and quadrupole couplings", "method": {"name": "r²SCAN", "program": "dft", "known_error": "In our tests on 74 crystals, 83 quadrupole couplings of various elements lay typically 10% from the measured ones, and within 25% four times in five, though small ones can be far off."}, "notes": ["The gradients are for atoms at rest. Vzz is the tensor's principal value of largest size. A coupling is the size of eQVzz/h, for the isotope's tabulated quadrupole moment Q (Stone, IAEA, INDC(NDS)-0833, 2021). A site's number counts its element's sites in the structure's order.", "Spin–orbit coupling is left out, which can move the gradients at and beside Ta. In our tests it moved some heavy elements' by next to nothing, and Bi's in Bi₂Se₃ by over half."], "caution": "Some of these results are doubtful; see the notes after them.", "values": {"sites": {"Ta1": {"Vzz_1e21_V_per_m2": -1.49, "asymmetry": 0.0, "isotope": "181Ta", "quadrupole_coupling_size_MHz": 115, "highest_NQR_line_MHz": 24.5}, "Ta2": {"Vzz_1e21_V_per_m2": 6.58, "asymmetry": 0.0, "isotope": "181Ta", "quadrupole_coupling_size_MHz": 504, "highest_NQR_line_MHz": 108}, "Ge": {"Vzz_1e21_V_per_m2": -14.8, "asymmetry": 0.0, "Vzz_axis": "along c", "isotope": "73Ge", "quadrupole_coupling_size_MHz": 70.0, "highest_NQR_line_MHz": 11.7}, "C": {"Vzz_1e21_V_per_m2": -0.01}}}, "structure": {"cell": {"a": 3.147, "c": 18.294}, "sites": [["Ta", "2a", 0, 0, 0], ["Ta", "4f", "1/3", "2/3", 0.1374], ["Ge", "2b", 0, 0, 0.25], ["C", "4f", "1/3", "2/3", 0.5711]], "relaxed_in": "r²SCAN", "starting_structure": "a calculated one, made by putting other elements into a structure from the Materials Project or the Crystallography Open Database and relaxing it with the learned potential PET-OMat"}, "ground_state": {"method": "r²SCAN", "program": "dft", "energy_above_hull_meV_per_atom": 43, "magnetic_order": "none"}, "notes_on_the_results": {"notes": ["By Löwdin's projections, Ge's p orbital along the axis of Vzz holds 1.16 electrons, and the two across it 0.86 each on average. These counts move charge from anions to cations, so they compare only between sites with like neighbours, and to about 0.03 electron. In our tests such counts followed large changes of a gradient, but not always those of about 10%.", "At Ta1, Ta2 and C, a coarser mesh of k-points may change the gradient by up to a quarter, or by 0.04 × 10²¹ V/m² where it is small.", "At C the asymmetry comes out as 0.00. Only Vzz is given as a value, and it shows only that the gradient is near zero, since in a metal so small a one may be mostly the k-mesh's noise."]}, "run_times": {"this_property": ["r²SCAN single point with electric field gradients (12 atoms, 1,600 k-points): 8 s on 16 vCPUs (AMD EPYC).", "r²SCAN single point with electric field gradients (12 atoms, 768 k-points): 13 s on 4 vCPUs (AMD EPYC).", "r²SCAN single point (12 atoms, 768 k-points): 18 s on 4 vCPUs (AMD EPYC).", "Together these used 4.2 vCPU-minutes."]}}